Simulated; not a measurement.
{"formula": "SrAuZn2Ga", "space_group": "I4mm", "property": "relaxed structure and formation energy", "method": {"name": "r²SCAN", "program": "dft", "known_error": "On alloys and other crystals with few anions or none in our tests, it missed measured formation enthalpies by 0.05 eV per atom and volumes by 1.5% on average. Its competing phases and elements may have used any of our builds. Put on one zero, their energies agreed within 0.13 meV per atom in nine of ten, but about one magnetic run in fifty ended in another state."}, "notes": ["A learned potential took the relaxation's first steps, and DFT finished it. No distortion of lower symmetry was looked for, except any that an order of spins or orbitals brings, so the crystal may be unstable against one.", "The values with spin–orbit coupling rest on a further run, with no atom moved. All the others leave it out.", "The hull is built from a list of measured and predicted phases of these elements, in the same method. Most of those were relaxed by a learned potential and then loosely by DFT, which in a few left the potential's cell as it was.", "In our tests the cohesive energies of 22 transition metals missed by 0.4 eV per atom on average, and a compound carries its elements' errors in proportion.", "The states at the Fermi level are averaged over about 0.1 eV.", "The formation energy is relative to fcc Sr (ferromagnetic in r²SCAN, unlike the real metal; the moments lower that metal by about 8 meV per Sr atom), fcc Au, hcp Zn and α-Ga.", "Our list of phases has no other structure of this formula, so none was compared."], "structure": {"cell": {"a": 4.412, "c": 10.637}, "sites": [["Sr", "2a", 0, 0, 0], ["Au", "2a", 0, 0, 0.3829], ["Zn", "4b", 0, 0.5, 0.2462], ["Ga", "2a", 0, 0, 0.6252]], "relaxed_in": "r²SCAN", "before_relaxation": {"source": "a calculated one from the Open Quantum Materials Database", "space_group": "I4mm", "cell": {"a": 4.388, "c": 11.1}, "sites": [["Sr", "2a", 0, 0, 0], ["Au", "2a", 0, 0, 0.3862], ["Zn", "4b", 0, 0.5, 0.2466], ["Ga", "2a", 0, 0, 0.6219]]}}, "values": {"formation_energy_eV_per_atom": -0.486, "energy_above_hull_meV_per_atom": 10, "cohesive_energy_eV_per_atom": 2.69, "band_gap_eV": 0.0, "states_at_fermi_level_per_eV_per_atom": 0.45, "unenhanced_sommerfeld_coefficient_mJ_per_K2_per_mol_of_atoms": 1.07, "density_g_per_cm3": 7.78, "volume_Å3_per_atom": 20.7, "magnetic_order": "none", "formation_energy_with_spin_orbit_eV_per_atom": -0.493, "band_gap_with_spin_orbit_eV": 0.0, "states_at_fermi_level_with_spin_orbit_per_eV_per_atom": 0.46, "dimensions_of_bonding": 3, "is_polar": true, "nearest_neighbours_Å": {"Zn–Ga": 2.55, "Au–Ga": 2.58, "Sr–Au": 3.36}, "neighbours": {"Sr": "4 Au at 3.36 Å, 4 Ga at 3.39 Å and 8 Zn (4 at 3.42 and 4 at 3.49 Å)", "Au": "1 Ga at 2.58 Å, 4 Zn at 2.64 Å and 4 Sr at 3.36 Å", "Zn": "2 Ga at 2.55 Å, 2 Au at 2.64 Å, 4 Zn at 3.12 Å and 4 Sr (2 at 3.42 and 2 at 3.49 Å) [distorted cuboctahedron]", "Ga": "4 Zn at 2.55 Å, 1 Au at 2.58 Å and 4 Sr at 3.39 Å"}, "lowest_mixture_of_other_formulas": [{"formula": "Sr4Zn51", "space_group": "R-3", "share_of_atoms": 0.373, "formation_energy_eV_per_atom": -0.219, "structure_is_from": "the Materials Project"}, {"formula": "SrAuGa", "space_group": "Imm2", "share_of_atoms": 0.356, "formation_energy_eV_per_atom": -0.726, "structure_is_from": "OQMD"}, {"formula": "SrAuGa3", "space_group": "Cmcm", "share_of_atoms": 0.136, "formation_energy_eV_per_atom": -0.593, "structure_is_by_analogy": true}, {"formula": "SrAu2Zn2", "space_group": "I4/mmm", "share_of_atoms": 0.136, "formation_energy_eV_per_atom": -0.558, "structure_is_from": "OQMD"}], "energy_above_that_mixture_meV_per_atom": 10}, "notes_on_the_results": {"notes": ["No lower state came from starting with parallel spins."]}, "run_times": {"relaxation_and_ground_state": ["The learned potential PET-MAD, first guess at the structure, which DFT may not use (5 atoms): 17 s on 4 vCPUs (AMD EPYC).", "r²SCAN single point, 5 runs (5 atoms): from 7 s (75 k-points, spin-polarised) to 12 s (864 k-points) on 4 vCPUs (AMD EPYC), summing to 47 s.", "r²SCAN relaxation (5 atoms, 400 k-points, 5 steps): 16 s on 4 vCPUs (AMD EPYC).", "r²SCAN single point with band energies (5 atoms, 512 k-points, bands at 199 k-points): 21 s on 4 vCPUs (AMD EPYC).", "r²SCAN single point with density of states (5 atoms, 243 k-points, 1,944-point k-mesh for the density of states): 14 s on 4 vCPUs (AMD EPYC).", "r²SCAN+SOC single point with density of states (5 atoms, 243 k-points, 1,944-point k-mesh for the density of states): 17 s on 16 vCPUs (AMD EPYC).", "Together these used 12 vCPU-minutes."]}}